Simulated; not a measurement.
{"formula": "RuAsSe", "space_group": "P2_1", "property": "point defect", "of": {"defect": "As vacancy", "site": ["As", "2a", 0.3501, 0.6332, 0.3758]}, "method": {"name": "r²SCAN supercell at one k-point, searched from several starting structures in PBEsol, corrected for its size, and set against HSE06's band edges", "program": "VASP 6.6.1, with our DFT code for the band edges and the permittivity, and pydefect 0.10.1 for the correction"}, "caution": "Some of these results are doubtful; see the notes after them.", "values": {"host_band_gap_eV": 1.69, "stable_charges": null, "transition_levels": [{"charges": "0/-1", "above_valence_band_eV": 0.91, "below_conduction_band_eV": 0.78}], "formation_energy_with_fermi_level_at_valence_band_top_eV": {"0": 2.56, "-1": 3.47}, "formation_energy_with_fermi_level_in_mid_gap_eV": 2.56, "growth_for_these_energies": {"favours_the_defect": "most", "chemical_potentials_from_elements_at_0_K_eV": {"As": -0.75}, "in_equilibrium_with": ["elemental Ru", "solid RuSe₂ from the Materials Project"]}, "opposite_growth": {"chemical_potentials_from_elements_at_0_K_eV": {"As": -0.03}, "in_equilibrium_with": ["solid RuAs₂ from the Materials Project", "solid As₂Se₃ from the Materials Project"], "adds_to_formation_energy_eV": 0.72}, "unpaired_electrons": {"0": 1, "-1": 0}, "capture_of_a_carrier": {"charge_before": -1, "captures": "hole", "zero_phonon_line_eV": 0.91, "relaxation_energy_eV": 0.06, "mean_phonon_energy_meV": null, "huang_rhys_factor": null, "classical_barrier_to_nonradiative_capture_eV": null, "emission_peak_if_radiative_eV": 0.85, "emission_width_at_300_K_eV": 0.13}}, "structure": {"cell": {"a": 6.12, "b": 6.09, "c": 6.201, "beta": 112.98}, "sites": [["Ru", "2a", 0.2243, 0, 0.4571], ["Ru", "2a", 0.2247, 0.4985, 0.9591], ["As", "2a", 0.1553, 0.1397, 0.0737], ["As", "2a", 0.3501, 0.6332, 0.3758], ["Se", "2a", 0.1603, 0.3748, 0.5672], ["Se", "2a", 0.3461, 0.8808, 0.8799]], "relaxed_in": "r²SCAN", "starting_structure": "a calculated one from the Open Quantum Materials Database"}, "ground_state": {"method": "r²SCAN", "program": "our DFT code", "energy_above_hull_meV_per_atom": 33, "magnetic_order": "none"}, "notes_on_the_results": {"notes": ["Charges from +3 to −3 were calculated, in a supercell of 72 atoms whose images lie 11.5 Å apart. There, at one mean-value k-point, away from Γ, VASP relaxed 23 defect structures with PBEsol, and then, with r²SCAN, the best at each charge that the defect held. A relaxation stops, often at its first step in the second functional, once it is predicted to gain under 4 meV more in the first or 8 meV in the second, and that gain is counted. One that runs out of steps may have up to 50 meV left. The size correction (after Kumagai and Oba) uses a static permittivity of 23 to 26 by axis. Of two sites it is on the one that is lowest at a charge of +1, by 0.97 eV in PBEsol. Its other charges were started only there, and on another site its levels may differ.", "Aligned by the mean electrostatic potential, HSE06's valence-band top lies 0.40 eV below r²SCAN's, and its conduction-band bottom 0.24 eV above r²SCAN's, whose gap is 1.04 eV with the supercell's settings. Unless it is said below, a deep level stays put while those edges move, so its depth changes by that edge's shift.", "It isn't known whether the defect can turn positive.", "At a charge of 0, with one unpaired electron and 50% of the atoms' spin on two Ru, its 3 nearest Ru (at first 2.48 to 2.53 Å away) move about 0.05 Å outwards, and its nearest Se (at first 2.51 Å away) moves about 0.2 Å inwards. At a charge of −1, its 3 nearest Ru (at first 2.48 to 2.53 Å away) move about 0.05 Å outwards, and its nearest Se (at first 2.51 Å away) moves about 0.2 Å inwards.", "At a charge of −1 the defect can capture a hole from the valence-band top, which frees 0.91 eV. The atoms then move, by 0.9 amu^½ Å in mass-weighted distance, and give 0.06 eV to phonons, so the emission peaks at 0.85 eV. Of that relaxation, 0.02 eV is the correction for the cell's size, mostly for the ions' polarisation beyond it. The motion and its forces are only those within the cell. They relax too little within the cell for the phonons' energy to be told from noise, but by a classical estimate the band is 0.13 eV wide at half its height at 300 K. As it came, that energy is 24 meV, for a Huang–Rhys factor of 2.5, which is only for information. The two states' parabolas cross 3.1 eV up, which is the classical barrier to capture without light. Any error in HSE06's gap passes into these energies. With so little relaxation the barrier can't be told from noise either. In our tests in GaN, this method's emission peaks were 0.15 to 0.9 eV too low.", "This method gives each carrier all of its band edge's move from r²SCAN to HSE06, or none of it, though a carrier may really take a part. Carriers that several atoms near the defect share are given none, which may leave the calculated state too low at a charge of +3. Carriers in a wide orbital are given all of it, which raises the calculated state by 0.8 eV at a charge of +3, 1.2 eV at +2, 0.8 eV at +1, 0.5 eV at −2 and 0.7 eV at −3, and may be too much. So the energy at a charge of +3, +2, +1, −2 or −3 turns on that, and isn't settled. That leaves the list of stable charges unsettled.", "The charge +1 would be stable if its energy weren't taken to move with the valence-band top from r²SCAN to HSE06. In our runs HSE06 gave about two thirds of such defects a positive charge, so any level near that band may be wrong, and +1 may be stable.", "Separate calculations, on this crystal or similar ones, suggest that, at a charge of +3 or +1, the vacancy may have a lower structure than this search found, in which an atom of another element has left its own site for the empty one. So the values that this is estimated to change most aren't given, and others may be off by some tenths of an eV. The other values and notes are for the structures that were found, which may persist behind a barrier that wasn't calculated.", "The remaining notes are on the crystal's structure and ground state.", "The crystal lies 33 meV per atom above another structure of this formula, one from our own calculations in space group P2_1/c.", "At its size, the gap in r²SCAN is typically 20 to 40% too narrow, by our tests, and can be under half the real one."], "on_the_method": {"known_error": "This sort of defect wasn't checked systematically, but donors' levels deeper than 0.1 eV were 0.4 eV from measured ones on average, and anion vacancies' 0.6 eV; formation energies were 0.5 eV off for Schottky and Frenkel pairs, nearly all in halides, and a like calculation of neutral oxygen vacancies was 0.8 eV off."}}, "run_times": {"this_property": ["Our DFT code, r²SCAN single point (12 atoms, 48 k-points): 19 s on 4 vCPUs (Intel Xeon).", "Our DFT code, HSE06 single point with band energies (12 atoms, 72 k-points, bands at 6 k-points): 4.7 min on 16 vCPUs (Intel Xeon).", "Our DFT code, r²SCAN single point with band energies (12 atoms, 96 k-points, bands at 4 k-points): 29 s on 4 vCPUs (Intel Xeon).", "Our DFT code, r²SCAN DFPT Γ-point phonons, permittivity and Born charges with their ground state (12 atoms, 5×5×5 k-mesh, further k-points of its own for the field's response): 3.1 min on 16 vCPUs (Intel Xeon).", "pydefect, finite-size charge corrections, 30 runs: 1 to 4 s each on 4 vCPUs, summing to 74 s.", "Its runs, timed or not, include those on the perfect crystal, and any on an element, but not those behind its hull of competing phases."]}}